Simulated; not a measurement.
{"material": "amorphous Ge₃₅Sb₁₅S₅₀", "nominal_atomic_percent": {"Ge": 35.0, "S": 50.0, "Sb": 15.0}, "how_its_cells_were_made": "A learned potential (a NEP) cooled 6 melts of about 100 atoms (starting temperature 1200 K) at 0.7 K/ps, under 0.3 GPa, and another, PET-MAD, annealed them. VASP, in r²SCAN+rVV10 without spin, then relaxed each glass's atoms and volume at 0 K. The melts were cooled under a load, which was chosen to bring six trial glasses near their measured densities. So fast a quench leaves more disorder than a real glass has, and the composition may really crystallise or unmix.", "cell": "Number 6 of 6. One cell's values scatter about the glass's.", "atoms_in_the_cell": {"Ge": 36, "S": 52, "Sb": 16}, "structure": {"method": "A learned potential's quench, last relaxed in r²SCAN+rVV10 by our DFT code.", "cubic_cell_side_angstrom": 13.863, "positions_angstrom": {"Ge": [[0.01, 3.94, 9.33], [2.24, 11.72, 10.13], [11.25, 13.07, 13.62], [9.95, 2.24, 12.85], [11.13, 6.53, 1.5], [2.33, 3.3, 11.71], [6.08, 9.88, 13.47], [13.54, 11.51, 4.48], [13.38, 10.14, 13.1], [5.44, 3.46, 5.29], [6.43, 10.83, 2.69], [2.34, 3.75, 1.04], [12.47, 7.84, 13.54], [12.87, 0.79, 4.31], [9.16, 4.7, 13.0], [11.14, 3.47, 2.58], [5.77, 6.68, 11.88], [7.73, 12.32, 9.26], [0.42, 7.81, 4.64], [12.16, 11.37, 8.37], [1.98, 5.74, 2.86], [13.13, 6.86, 10.45], [9.37, 12.35, 1.17], [5.82, 3.22, 13.41], [11.18, 8.66, 2.94], [13.16, 11.0, 10.72], [9.31, 6.44, 11.04], [2.03, 1.17, 9.05], [1.9, 4.52, 6.54], [9.85, 13.33, 10.17], [7.0, 0.4, 0.54], [11.08, 8.63, 6.69], [0.36, 10.86, 6.83], [5.03, 5.85, 5.02], [6.23, 1.08, 7.94], [5.46, 9.94, 9.77]], "S": [[10.53, 6.53, 7.18], [12.73, 5.13, 2.3], [1.69, 10.12, 13.66], [0.84, 3.0, 13.3], [1.65, 3.81, 4.37], [13.72, 1.5, 2.34], [8.52, 1.0, 7.71], [5.17, 9.92, 4.26], [5.7, 13.57, 6.15], [13.32, 9.48, 3.13], [3.36, 1.78, 1.9], [10.32, 9.98, 8.29], [11.73, 12.76, 3.82], [2.18, 9.15, 5.19], [6.08, 3.79, 1.63], [0.37, 0.29, 5.88], [11.22, 7.86, 11.56], [4.17, 6.4, 3.03], [4.59, 7.96, 13.62], [4.98, 10.37, 7.66], [7.84, 7.69, 12.29], [9.15, 1.47, 10.9], [2.64, 13.01, 8.33], [7.52, 10.38, 10.4], [4.86, 11.28, 1.16], [13.65, 4.63, 7.23], [5.36, 1.08, 13.09], [4.12, 11.07, 11.29], [7.25, 3.88, 11.89], [0.68, 12.8, 11.26], [11.41, 13.47, 8.57], [13.82, 1.74, 9.61], [6.06, 13.7, 9.81], [7.75, 4.51, 8.31], [12.88, 11.83, 0.68], [11.97, 1.23, 13.16], [3.82, 4.38, 13.07], [3.35, 1.54, 10.81], [6.24, 0.24, 2.63], [7.54, 9.12, 1.58], [1.25, 9.79, 9.71], [0.44, 6.81, 12.63], [1.97, 4.8, 10.09], [11.62, 2.58, 4.71], [7.74, 12.43, 13.45], [5.01, 7.8, 9.92], [13.32, 8.59, 6.8], [12.22, 4.67, 10.55], [2.85, 2.41, 7.33], [10.75, 11.91, 11.73], [10.15, 9.44, 4.81], [8.77, 1.69, 0.89]], "Sb": [[9.38, 3.13, 6.92], [9.85, 9.77, 0.85], [8.12, 12.78, 3.52], [7.67, 5.68, 1.3], [2.13, 12.35, 3.74], [2.6, 8.55, 12.03], [3.3, 1.83, 4.46], [3.07, 9.75, 2.86], [5.16, 3.67, 8.0], [1.5, 13.84, 1.35], [6.95, 11.55, 6.75], [7.86, 2.64, 4.53], [8.16, 6.91, 7.82], [3.52, 6.42, 7.13], [7.34, 7.18, 4.96], [9.0, 5.11, 3.76]]}}, "density": {"method": "The volume that VASP's r²SCAN+rVV10 gave after the learned potential's quench.", "known_error": "It was about 4% under the measured density in 32 chalcogenide glasses and films.", "g_per_cm3": 3.88}, "thermal_conductivity": {"method": "Calculated by the harmonic theory of Allen and Feldman, in r²SCAN+rVV10 without spin, by our plane-wave PAW DFT code. That relaxed the cell's atoms again at its volume, to 0.003 eV/Å, and found its force constants by perturbation theory, at 300 eV and Γ. They were interpolated to 4×4×4 wavevectors, with the long-ranged forces of the Born charges. A mode's diffusivity sums its couplings to the others by the heat flux, and we gave that sum's delta function a Gaussian's standard deviation of 0.51 meV, which is four spacings of the lower half of the modes. The modes have Bose–Einstein statistics, and the structure is frozen at every temperature. Anharmonicity, the long free paths of sound waves, any electrons' heat and a film's interfaces are left out.", "known_error": "It usually reads low, and it failed its check on changes. For about 35 chalcogenide glasses and films at room temperature, it gave a median of about 0.75 of the measured value, and 0.6 to 1.15 for eight in ten. Most bulk selenides read about 0.7, as did Ge₂Sb₂Te₅, the best-measured film, while one laboratory's films and two Te-rich glasses mostly read high. It followed the changes among bulk Ge–Ga–Se glasses, but among like tellurides it did worse than assuming none. Other temperatures are unchecked, and many such glasses soften or crystallise below 600 K.", "at_300_k_w_per_m_k": 0.193, "along_x_y_and_z_at_300_k_w_per_m_k": [0.207, 0.195, 0.175], "by_temperature_w_per_m_k": {"100 K": 0.161, "150 K": 0.178, "200 K": 0.186, "250 K": 0.19, "300 K": 0.193, "400 K": 0.195, "500 K": 0.197, "600 K": 0.197}}, "dielectric_response": {"method": "Perturbation theory in r²SCAN+rVV10 by our DFT code, on one shifted k-point, with the ions' part from the harmonic modes at Γ. One soft mode can dominate that part in a cell.", "known_error": "These weren't checked against measurements, and defect levels in a quenched cell's gap can inflate them. In 99 chalcogenide cells the electronic constant was a median 6% above that of a method in VASP, and the static one 9%. In this cell, the program warned that the k-points may be too few for this response.", "electronic_dielectric_constant": 9.71, "static_dielectric_constant": 19.0, "mean_born_charges_e": {"Ge": 2.17, "S": -1.95, "Sb": 1.46}}, "run_times": ["r²SCAN+rVV10 relaxation, perturbation theory with a field and Allen–Feldman sums in our DFT code (104 atoms): 790 s on 16 vCPUs (AMD EPYC)."]}